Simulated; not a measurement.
{"formula": "BaUTeO6", "space_group": "P-31c", "property": "relaxed structure and formation energy", "method": {"name": "r²SCAN", "program": "dft", "known_error": "On compounds of Pa to Cm in our tests, with or without rVV10, it missed over 50 measured formation enthalpies by 0.07 to 0.08 eV per atom and 147 volumes by 2.2% on average. Its competing phases and elements may have used any of our builds. Put on one zero, their energies agreed within 0.13 meV per atom in nine of ten, but about one magnetic run in fifty ended in another state."}, "notes": ["A learned potential took the relaxation's first steps, and DFT finished it. No distortion of lower symmetry was looked for, except any that an order of spins or orbitals brings, so the crystal may be unstable against one.", "The values with spin–orbit coupling rest on a further run, with no atom moved. All the others leave it out. With Pa to Cm we haven't tested the coupling's effect on the formation energy against measurement, and it can differ much between functionals and between programs.", "The hull is built from a list of measured and predicted phases of these elements, in the same method. Most of those were relaxed by a learned potential and then loosely by DFT, which in a few left the potential's cell as it was.", "In our tests the cohesive energies of Th to Cm missed by up to 1 eV per atom.", "The formation energy is relative to bcc Ba, α-U, trigonal Te and O₂ molecules.", "Our list of phases has no other structure of this formula, so none was compared.", "Uranium has no stable isotope, so this crystal is radioactive.", "Where empty 5f levels set the gap, that in r²SCAN can be far narrower than a hybrid functional's, and we haven't tested it against measurement.", "With spin–orbit coupling a gap in r²SCAN is usually too narrow, so it needn't be nearer the real one than the gap without."], "values": {"formation_energy_eV_per_atom": -2.51, "energy_above_hull_meV_per_atom": 148, "cohesive_energy_eV_per_atom": 5.49, "band_gap_eV": 1.66, "gap_is_direct": false, "least_direct_gap_eV": 1.69, "density_g_per_cm3": 6.2, "volume_Å3_per_atom": 17.82, "magnetic_order": "none", "formation_energy_with_spin_orbit_eV_per_atom": -2.529, "band_gap_with_spin_orbit_eV": 1.55, "least_direct_gap_with_spin_orbit_eV": 1.55, "dimensions_of_bonding": 3, "is_polar": false, "nearest_neighbours_Å": {"U–O": 2.1, "Te–O": 2.16, "Ba–O": 2.73}, "neighbours": {"Ba": "6 O at 2.73 Å [BaO₆ octahedron, angles 87 to 93°]", "U": "6 O at 2.10 Å [UO₆ octahedron, angles 78 to 94°]", "Te": "6 O at 2.16 Å [TeO₆ octahedron, angles 76 to 96°]", "O": "1 U at 2.10 Å, 1 Te at 2.16 Å and 1 Ba at 2.73 Å"}, "lowest_mixture_of_other_formulas": [{"formula": "BaUO4", "space_group": "Pbcm", "share_of_atoms": 0.5, "formation_energy_eV_per_atom": -3.444, "structure_is_from": "the Materials Project"}, {"formula": "BaTe3O7", "space_group": "P2_1/c", "share_of_atoms": 0.306, "formation_energy_eV_per_atom": -1.562, "structure_is_from": "the Materials Project"}, {"formula": "UTeO5", "space_group": "Pbcm", "share_of_atoms": 0.194, "formation_energy_eV_per_atom": -2.354, "structure_is_from": "the Materials Project"}], "energy_above_that_mixture_meV_per_atom": 148}, "structure": {"cell": {"a": 5.773, "c": 11.115}, "sites": [["Ba", "2b", 0, 0, 0], ["U", "2c", "1/3", "2/3", 0.25], ["Te", "2d", "2/3", "1/3", 0.25], ["O", "12i", 0.0078, 0.3796, 0.1498]], "relaxed_in": "r²SCAN", "before_relaxation": {"source": "a calculated one from the Alexandria database", "space_group": "P-31c", "cell": {"a": 5.805, "c": 11.307}, "sites": [["Ba", "2b", 0, 0, 0], ["U", "2c", "1/3", "2/3", 0.25], ["Te", "2d", "2/3", "1/3", 0.25], ["O", "12i", 0.0089, 0.3804, 0.1503]]}}, "notes_on_the_results": {"notes": ["Through its 6 O, Ba shares corners with 6 U and 6 Te. Through its 6 O, U shares edges with 3 Te, and corners with 6 Ba. Through its 6 O, Te shares edges with 3 U, and corners with 6 Ba.", "No moments survive from a start with parallel spins.", "The band gap is indirect, from M to Γ. The least direct gap lies at Γ."]}, "run_times": {"relaxation_and_ground_state": ["The learned potential PET-OMat, first guess at the structure, which DFT may not use (18 atoms): 11 s on 4 vCPUs (Intel Xeon).", "r²SCAN single point, 3 runs (18 atoms): from 11 s (32 k-points) to 21 s (150 k-points) on 4 vCPUs (Intel Xeon), summing to 50 s.", "r²SCAN relaxation (18 atoms, 32 k-points, 5 steps): 51 s on 4 vCPUs (Intel Xeon).", "r²SCAN single point with band energies (18 atoms, 32 k-points, bands at 39 k-points): 8 s on 16 vCPUs (Intel Xeon).", "r²SCAN single point with band energies (18 atoms, 32 k-points, bands at 21 k-points): 15 s on 4 vCPUs (Intel Xeon).", "r²SCAN+SOC single point with band energies, 2 runs (18 atoms, 32 k-points): 15 s (with a search for the band edges over many further k-points) and 18 s (bands at 9 k-points) on 16 vCPUs (Intel Xeon).", "Together these used 19 vCPU-minutes."]}}